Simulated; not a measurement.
{"formula": "Sr3Ce(CO3)3(PO4)", "space_group": "R3m", "property": "relaxed structure and formation energy", "method": {"name": "r²SCAN+U (U = 1 eV on Ce)", "program": "dft", "known_error": "On oxides and halides of Ce and uranium in our tests, it missed measured formation enthalpies by 0.04 eV per atom on average."}, "notes": ["A learned potential took the relaxation's first steps, and DFT finished it. No distortion of lower symmetry was looked for, except any that an order of spins or orbitals brings, so the crystal may be unstable against one.", "The hull is built from a list of measured and predicted phases of these elements, in the same method. Most of those were relaxed by a learned potential and then loosely by DFT, which in a few left the potential's cell as it was.", "The energies of the metals with a U, and of O₂, F₂ and Cl₂, each have a shift that is fitted to measured formation enthalpies.", "A label such as O1 counts that element's sites, in the structure's order.", "Our list of phases has no other structure of this formula, so none was compared.", "The electrons with a U may settle in several states, and this is the lowest that a search found in this cell. The moment on Ce is the spin alone, without the orbital moment, which opposes the spin and is usually larger.", "In our tests on UO₂, CeO₂ and CeF₃, the gap in r²SCAN+U was about 1 to 3 eV too narrow (against the measured gaps in Chen and Kaltsoyannis, J. Phys. Chem. C 126, 11426, 2022; Lukens et al., Chemical Science, 2023; and Itoh et al., Journal of Luminescence, 2009).", "r²SCAN+U can choose the wrong magnetic order, or give one to a crystal that really has none."], "caution": "Some of these results are doubtful; see the notes after them.", "values": {"formation_energy_eV_per_atom": -2.782, "energy_above_hull_meV_per_atom": 5, "band_gap_eV": 2.03, "gap_is_direct": true, "least_direct_gap_eV": 2.03, "density_g_per_cm3": 4.15, "volume_Å3_per_atom": 12.9, "magnetic_order": "ferromagnetic", "kind_of_order_is_decided_in_this_method": false, "net_moment_μB_per_formula_unit": 1.0, "dimensions_of_bonding": 3, "is_polar": true, "nearest_neighbours_Å": {"C–O": 1.28, "P–O": 1.53, "Ce–O": 2.39, "Sr–O": 2.5}, "neighbours": {"Sr": "9 O at 2.50 to 2.77 Å [1 more O at 3.23 Å]", "Ce": "10 O (1 at 2.39, 3 at 2.51 and 6 at 2.65 Å)", "C": "3 O (1 at 1.28 and 2 at 1.29 Å)", "P": "4 O (1 at 1.53 and 3 at 1.54 Å)", "O1": "1 P at 1.53 Å and 1 Ce at 2.39 Å", "O2 and O4": "1 C at 1.28 to 1.29 Å, 1 Ce at 2.51 to 2.65 Å and 2 Sr at 2.65 to 2.77 Å", "O3": "1 P at 1.54 Å and 3 Sr (1 at 2.50 and 2 at 2.62 Å)"}, "shortest_distances_of_other_pairs_Å": {"Sr–C": 3.06}, "lowest_mixture_of_other_formulas": [{"formula": "SrCO3", "space_group": "Pnma", "share_of_atoms": 0.714, "formation_energy_eV_per_atom": -2.552, "structure_is_from": "the Materials Project"}, {"formula": "CePO4", "space_group": "P2_1/c", "share_of_atoms": 0.286, "formation_energy_eV_per_atom": -3.373, "structure_is_from": "the Materials Project"}], "energy_above_that_mixture_meV_per_atom": 5}, "measured": ["Measured: density 3.81 g/cm³ (daqingshanite-(Ce), trigonal, single crystal, directly measured, natural mineral).", "Measured: density 3.71 g/cm³ (daqingshanite-(Ce), trigonal, single crystal, calculated from measured cell, natural mineral, X-ray density).", "Measured: volume 12.88 Å³/atom (diffraction)."], "structure": {"cell": {"a": 10.078, "c": 9.242}, "sites": [["Sr", "9b", 0.1493, 0.8507, 0], ["Ce", "3a", 0, 0, 0.6248], ["C", "9b", 0.167, 0.833, 0.5248], ["P", "3a", 0, 0, 0.201], ["O", "3a", 0, 0, 0.366], ["O", "9b", 0.2389, 0.7611, 0.4969], ["O", "9b", 0.2506, 0.7494, 0.8092], ["O", "18c", 0.0208, 0.2617, 0.5438]], "relaxed_in": "r²SCAN+U (U = 1 eV on Ce)", "before_relaxation": {"source": "a calculated one from the Materials Project", "space_group": "R3m", "cell": {"a": 10.199, "c": 9.319}, "sites": [["Sr", "9b", 0.1489, 0.8511, 0], ["Ce", "3a", 0, 0, 0.6229], ["C", "9b", 0.167, 0.833, 0.5229], ["P", "3a", 0, 0, 0.2025], ["O", "3a", 0, 0, 0.3676], ["O", "9b", 0.2388, 0.7612, 0.4954], ["O", "9b", 0.2508, 0.7492, 0.8108], ["O", "18c", 0.0211, 0.2617, 0.5419]]}}, "notes_on_the_results": {"notes": ["The lowest orders that were compared lie within 1 meV per magnetic atom of each other, so in this method the crystal would order only below about 10 K, if at all, unless other pairs of spins couple more strongly.", "Through its 9 O, Sr shares edges with 6 Sr, 2 Ce, 2 C and 1 P, and corners with 2 Ce, 2 C and 1 P. Through its 10 O, Ce shares edges with 6 Sr and 3 C, and corners with 6 Sr, 3 C and 1 P. Through its 3 O, C shares edges with 2 Sr and 1 Ce, and corners with 2 Sr and 1 Ce. Through its 4 O, P shares edges with 3 Sr, and corners with 3 Sr and 1 Ce.", "The formation energy is relative to fcc Sr (ferromagnetic in r²SCAN, unlike the real metal; the moments lower that metal by about 8 meV per Sr atom), Ce's fitted energy, graphite, black P (measured enthalpies usually start from red P or else from white P, which lies higher) and O₂'s fitted energy.", "The relaxed crystal is itself among the listed phases, one from the Materials Project, and the Materials Project or the COD lists a sample in its space group.", "The magnetic order is undecided, since the lowest states are too close to rank with confidence.", "Occupations of the f shells' natural orbitals, out of 1 for each spin, with U = 1 eV on Ce: Ce, majority 1.00, 0.02 × 3, 0.01 × 3 and minority 0.02, 0.01 × 5, 0.00.", "The band gap is direct, at the zone-boundary point k = (0, 1, 0.5). Both edges of the gap belong to the majority spin. The valence bands are as high at the zone-boundary point k = (0.5, 0.5, 0), to within 0.01 eV. Here k is in the reciprocal axes of the conventional cell."]}, "run_times": {"relaxation_and_ground_state": ["The learned potential PET-MAD, first guess at the structure, which DFT may not use (21 atoms): 11 s on 4 vCPUs (AMD EPYC).", "r²SCAN+U single point, 7 runs (21 atoms): from 17 s (3×3×3 k-mesh, spin-polarised, light settings) to 79 s (54 k-points, spin-polarised) on 4 vCPUs (Intel Xeon), summing to 5.5 min.", "r²SCAN+U single point, 6 runs (spin-polarised): from 29 s (42 atoms, 3×3×3 k-mesh, light settings) to 86 s (42 atoms, 80 k-points) on 16 vCPUs (Intel Xeon), summing to 4.3 min.", "r²SCAN+U search for the lowest filling of the orbitals, 2 runs (21 atoms, 3×3×3 k-mesh, spin-polarised, light settings): 32 to 65 s each on 4 vCPUs (Intel Xeon).", "r²SCAN+U relaxation (21 atoms, 54 k-points, spin-polarised, 10 steps): 2.1 min on 16 vCPUs (Intel Xeon).", "r²SCAN+U single point with band energies, 2 runs (21 atoms, 160 k-points, spin-polarised): 50 s (bands at 18 k-points) and 80 s (bands at 41 k-points) on 16 vCPUs (Intel Xeon).", "Together these used 2.8 vCPU-hours."]}}